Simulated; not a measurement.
{"formula": "HfSiSe", "space_group": "P4/nmm", "property": "relaxed structure and formation energy", "method": {"name": "r²SCAN", "program": "dft", "known_error": "On layered and molecular crystals in our tests, it missed measured formation enthalpies by 0.09 eV per atom on average, and without dispersion forces made volumes 4% too large. Its competing phases and elements may have used one too. Put on one zero, their energies agreed within 0.13 meV per atom in nine of ten, but about one magnetic run in fifty ended in another state."}, "notes": ["A learned potential took the relaxation's first steps, and DFT finished it. No distortion of lower symmetry was looked for, except any that an order of spins or orbitals brings, so the crystal may be unstable against one.", "The values with spin–orbit coupling rest on a further run, with no atom moved. All the others leave it out.", "The hull is built from a list of measured and predicted phases of these elements, in the same method. Most of those were relaxed by a learned potential and then loosely by DFT, which in a few left the potential's cell as it was.", "In our tests the cohesive energies of 22 transition metals missed by 0.4 eV per atom on average, and a compound carries its elements' errors in proportion.", "The states at the Fermi level are averaged over about 0.1 eV.", "The formation energy is relative to hcp Hf, diamond Si and trigonal Se.", "Our list of phases has no other structure of this formula, so none was compared."], "caution": "Some of these results are doubtful; see the notes after them.", "values": {"formation_energy_eV_per_atom": -1.099, "energy_above_hull_meV_per_atom": 0, "cohesive_energy_eV_per_atom": 5.62, "band_gap_eV": 0.0, "states_at_fermi_level_per_eV_per_atom": 0.17, "unenhanced_sommerfeld_coefficient_mJ_per_K2_per_mol_of_atoms": 0.39, "density_g_per_cm3": 8.2, "volume_Å3_per_atom": 19.28, "magnetic_order": "none", "formation_energy_with_spin_orbit_eV_per_atom": -1.096, "band_gap_with_spin_orbit_eV": 0.0, "states_at_fermi_level_with_spin_orbit_per_eV_per_atom": 0.17, "dimensions_of_bonding": 2, "is_polar": false, "nearest_neighbours_Å": {"Si–Si": 2.5, "Hf–Se": 2.74}, "neighbours": {"Hf": "4 Se at 2.74 Å, 4 Si at 2.77 Å and 4 Hf at 3.53 Å", "Si": "4 Si at 2.50 Å and 4 Hf at 2.77 Å", "Se": "4 Hf at 2.74 Å"}, "lowest_mixture_of_other_formulas": [{"formula": "HfSe2", "space_group": "P-3m1", "share_of_atoms": 0.5, "formation_energy_eV_per_atom": -1.554, "structure_is_from": "the Materials Project"}, {"formula": "HfSi", "space_group": "Pnma", "share_of_atoms": 0.333, "formation_energy_eV_per_atom": -0.857, "structure_is_from": "the Materials Project"}, {"formula": "Si", "share_of_atoms": 0.167}], "energy_above_that_mixture_meV_per_atom": -36}, "measured": ["Measured at an unlisted temperature: a = 3.630 Å and c = 8.320 Å (Onken et al., Zeitschrift für anorganische und allgemeine Chemie 333, 267, 1964; COD 1538433). The relaxed volume is 5.5% larger. In the measured cell, the relaxed fractional coordinates put every atom within 0.28 Å of its measured place. One Hf atom's 5 nearest Se in the measured crystal lie at a mean of 2.81 Å, and in the relaxed one the same atoms lie at a mean of 2.97 Å. One Si atom's 4 nearest Si in the measured crystal lie at a mean of 2.57 Å, and in the relaxed one the same atoms lie at a mean of 2.49 Å. Either the calculation or the measurement may be at fault, since published coordinates are often much less sure than the cell.", "Measured: density 8.65 g/cm³ (tetragonal, X-ray density).", "Measured: volume 18.27 Å³/atom (diffraction)."], "structure": {"origin_choice": 2, "cell": {"a": 3.528, "c": 9.292}, "sites": [["Hf", "2c", 0.25, 0.25, 0.2292], ["Si", "2a", 0.75, 0.25, 0], ["Se", "2c", 0.25, 0.25, 0.6479]], "relaxed_in": "r²SCAN", "before_relaxation": {"source": "a measured one from the Crystallography Open Database", "space_group": "P4/nmm", "origin_choice": 2, "cell": {"a": 3.63, "c": 8.32}, "sites": [["Hf", "2c", 0.25, 0.25, 0.259], ["Si", "2a", 0.75, 0.25, 0], ["Se", "2c", 0.25, 0.25, 0.615]]}}, "notes_on_the_results": {"notes": ["Its volume ends 6% larger and its cell's c ends 12% longer than in the measured structure from which it began, which is beyond the usual error.", "Through its 4 Se, Hf shares edges with 4 Hf, and corners with 4 Hf (Hf–Se–Hf 131°). That count leaves out Si.", "The strongest bonds, judged by their lengths, form layers, and the shortest contact between those is Se–Se at 3.71 Å.", "No lower state came from starting with parallel spins.", "It has no gap, as the valence and conduction bands overlap, by at least 0.57 eV.", "With spin–orbit coupling it has no gap, as the valence and conduction bands overlap by at least 0.49 eV. Without it there is none, as they overlap by at least 0.57 eV. The two overlaps come from different k-points, so a change in them needn't all be the coupling's."]}, "run_times": {"relaxation_and_ground_state": ["r²SCAN single point, 5 runs (6 atoms): from 7 s (294 k-points, light settings) to 10 s (294 k-points, spin-polarised, light settings) on 4 vCPUs (AMD EPYC), summing to 46 s.", "r²SCAN relaxation, 2 runs (6 atoms, 192 k-points): 12 s (4 steps) and 13 s (6 steps) on 4 vCPUs (AMD EPYC).", "r²SCAN relaxation (6 atoms, 768 k-points, 9 steps): 13 s on 16 vCPUs (AMD EPYC).", "r²SCAN single point with band energies, 3 runs (6 atoms, 384 k-points): from 8 s (bands at 17 k-points) to 13 s (bands at 186 k-points) on 4 vCPUs (AMD EPYC), summing to 30 s.", "r²SCAN single point with band energies (6 atoms, 384 k-points, bands at 590 k-points): 8 s on 16 vCPUs (AMD EPYC).", "r²SCAN single point with density of states (6 atoms, 144 k-points, 1,152-point k-mesh for the density of states): 12 s on 4 vCPUs (AMD EPYC).", "r²SCAN+SOC single point with density of states (6 atoms, 144 k-points, 1,152-point k-mesh for the density of states): 16 s on 16 vCPUs (AMD EPYC).", "r²SCAN+SOC single point with band energies (6 atoms, 144 k-points, bands at 14 k-points): 21 s on 4 vCPUs (AMD EPYC).", "Together these used 19 vCPU-minutes."]}}